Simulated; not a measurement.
{"formula": "RbNa2PSe4", "space_group": "P-42_1c", "property": "refractive index and optical absorption", "method": {"name": "r²SCAN+rVV10 by independent particles, moved to HSE06's gap, without excitons, local fields, phonons or spin–orbit coupling", "program": "dft", "known_error": "In our tests on 54 crystals with direct gaps over 1.2 eV, it missed the refractive index measured below the gap by 3% on average, while Abbe numbers were about a quarter too high, and absorption near the edge was often only half the measured."}, "notes": ["The onsets share the error of HSE06's gap. In our tests on 150 semiconductors to which it gave 1 to 4 eV, HSE06 missed the measured gap by 0.3 eV on average, and was up to about 1 eV too narrow in ionic ones.", "The remaining notes are on the crystal's structure and ground state.", "The gap in r²SCAN+rVV10 is typically 20 to 30% too narrow, by our tests."], "structure": {"cell": {"a": 7.196, "c": 8.264}, "sites": [["Rb", "2a", 0, 0, 0], ["Na", "4d", 0, 0.5, 0.1121], ["P", "2b", 0, 0, 0.5], ["Se", "8e", 0.1518, 0.208, 0.3527]], "relaxed_in": "r²SCAN+rVV10", "starting_structure": "a calculated one, made by putting other elements into a structure from the Materials Project or the Crystallography Open Database and relaxing it with the learned potential PET-OMat"}, "values": {"refractive_index_at_long_wavelengths": 2.15, "electronic_permittivity": 4.61, "refractive_index_at_589_nm": 2.25, "refractive_index_at_589_nm_by_polarisation": {"across c": 2.27, "along c": 2.22}, "birefringence_at_long_wavelengths": 0.041, "birefringence_at_589_nm": 0.047, "abbe_number": null, "onset_of_direct_absorption_at_1_per_μm_eV": 3.2, "onset_above_band_gap_eV": 0.8, "onset_of_direct_absorption_at_10_per_μm_eV": 4.07, "direct_absorption_at_589_nm_per_μm": 0, "efficiency_of_an_ideal_solar_cell_0.5_μm_thick_by_direct_absorption_percent": 3.5}, "ground_state": {"method": "r²SCAN+rVV10", "program": "dft", "energy_above_hull_meV_per_atom": 0, "magnetic_order": "none"}, "notes_on_the_results": {"notes": ["Every transition is moved up by 0.62 eV, which makes the least direct gap 2.41 eV, as in HSE06. That is also its band gap.", "The transition across r²SCAN+rVV10's least direct gap, at Γ, is forbidden or nearly so: its Kane energy 2|p|²/m is under 0.01 eV. The first transition at that point whose mean Kane energy is 1 eV or more lies 1.44 eV higher.", "Direct absorption that is under 1 per μm, but can still matter in a thick piece, begins at the least direct gap of 2.41 eV.", "The polarisations' onsets lie close together: their spread, from where one reaches 1 per μm to where all do, is 0.03 eV.", "Up to 9 eV, the mean ε₂, smoothed by 0.1 eV, has peaks of 5.2 at 5.0 eV, 7.1 at 5.8 eV and 7.5 at 7.6 eV.", "The mean index rises by 0.0903 from 656 to 486 nm, for an Abbe number of 13.9, which doesn't count, since the crystal absorbs at or near those wavelengths.", "Sunlight (AM1.5G) offers 7.4 mA/cm² above the band gap of 2.41 eV, of which a film 500 nm thick on a mirror, with no reflection at its front, absorbs 1.8. With only the radiative loss of a perfect absorber with that gap, a film's efficiency would be 3.5%."]}, "run_times": {"this_property": ["HSE06 single point (16 atoms, 32 k-points): 30 s on 16 vCPUs (Intel Xeon).", "r²SCAN+rVV10 single point with independent-particle optics (16 atoms, 36 k-points, 18-point k-mesh for the optics, 173 bands, k·p interpolation between the k-points): 79 s on 4 vCPUs (Intel Xeon).", "r²SCAN+rVV10 single point with independent-particle optics (16 atoms, 36 k-points, 1 k-point for the optics, 29 empty bands): 47 s on 4 vCPUs (Intel Xeon).", "Together these used 16 vCPU-minutes."]}}